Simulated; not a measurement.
{"formula": "PdS2", "space_group": "Pbca", "property": "relaxed structure and ground state", "method": {"name": "PBE0", "program": "dft", "in_general": "The crystal is relaxed with density functional theory in a plane-wave PAW code, using PBE0, a hybrid functional with a quarter of exact exchange, with spin. DFT starts from a learned potential's guess (PET-MAD or PET-OMat) where that lies near the starting structure, and from the starting structure too where the guess goes far. A few collinear magnetic orders are tried wherever a moment survives, and the relaxation keeps the starting symmetry unless such an order lowers it. All this is at 0 K, for perfectly ordered crystals, without zero-point energy, spin–orbit coupling, a Hubbard U or long-range dispersion forces. Here r²SCAN relaxes each crystal first and searches its magnetic orders. PBE0 then relaxes it again on a coarser k-mesh, and its energy is corrected to the usual mesh by the change that r²SCAN shows between the two. In HSE06, where we tested it, that leaves an error of about 2 meV per atom in an insulator, and up to 20 in a metal. Where both functionals give a crystal no moments and a gap of over 0.15 eV, and r²SCAN shows that the coarser mesh displaces its structure, that is corrected in the same way."}, "structure": {"cell": {"a": 5.435, "b": 5.527, "c": 8.741}, "sites": [["Pd", "4a", 0, 0, 0], ["S", "8c", 0.1043, 0.1102, 0.4284]], "relaxed_in": "PBE0", "starting_structure": "a measured one from the Crystallography Open Database", "before_relaxation": {"space_group": "Pbca", "cell": {"a": 5.46, "b": 5.541, "c": 7.531}, "sites": [["Pd", "4a", 0, 0, 0], ["S", "8c", 0.107, 0.112, 0.425]]}}, "values": {"volume_Å3_per_atom": 21.88, "density_g_per_cm3": 4.31, "formation_energy_eV_per_atom": -0.413, "band_gap_eV": 2.45, "least_direct_gap_eV": 3.1, "magnetic_order": "none"}, "measured": ["Measured at an unlisted temperature: a = 5.460 Å, b = 5.541 Å and c = 7.531 Å (Grønvold and Røst, Acta Crystallographica 10, 329, 1957; COD 2310589). The relaxed volume is 15.2% larger. In the measured cell, the relaxed fractional coordinates put every atom within 0.04 Å of its measured place."], "notes_on_the_results": {"notes": ["Relaxed PdS₂: space group Pbca, 12 atoms in the primitive cell, 21.88 Å³ per atom, 4.31 g/cm³", "Neighbours: Pd has 4 S (2 at 2.31 and 2 at 2.32 Å) [PdS₄ square, angles 87 to 93°]. S has 1 S at 2.08 Å and 2 Pd at 2.31 and 2.32 Å. The shortest Pd–Pd distance is 3.88 Å.", "The strongest bonds, judged by their lengths, form layers, and the shortest contact between those is Pd–S at 3.84 Å.", "Formation energy: −0.413 eV per atom, from fcc Pd (space group Fm-3m, ferromagnetic in the lowest state that our search found in PBE0, unlike the real metal) and orthorhombic S₈ (space group Fddd).", "Magnetism: no moments. No lower state with moments came from a search in r²SCAN, or from a start with high spins in PBE0.", "r²SCAN had relaxed the crystal to 20.06 Å³ per atom.", "Band gap (PBE0): 2.45 eV, indirect, from Γ to a point near k = (0.4, 0.46, 0.02). The least direct gap is 3.10 eV, at a point near k = (0.31, 0, 0.04). On this structure r²SCAN's gap is 0.88 eV, and its least direct gap is 1.56 eV. Here k is in the reciprocal axes of the conventional cell."]}, "run_times": {"this_calculation": ["r²SCAN single point, 4 runs (12 atoms): from 4 s (32 k-points) to 44 s (192 k-points) on 4 vCPUs, summing to 76 s.", "r²SCAN relaxation (12 atoms, 72 k-points, 9 steps): 71 s on 4 vCPUs (AMD EPYC).", "r²SCAN relaxation (12 atoms, 150 k-points, 2 steps): 4 s on 16 vCPUs (AMD EPYC).", "PBE0 single point, 5 runs (12 atoms): from 35 s (32 k-points) to 1.9 min (32 k-points, spin-polarised) on 16 vCPUs (AMD EPYC), summing to 5.3 min.", "PBEsol+U single point (12 atoms, 18 k-points, spin-polarised): 7 s on 4 vCPUs (AMD EPYC).", "PBE0 relaxation, 2 runs (12 atoms, 32 k-points): 87 s (2 steps) and 3.9 min (7 steps) on 16 vCPUs.", "r²SCAN single point with band energies (12 atoms, 90 k-points, bands at 109 k-points): 6 s on 16 vCPUs (AMD EPYC).", "r²SCAN single point with band energies, 2 runs (12 atoms, 90 k-points, bands at 26 k-points): 9 to 12 s each on 4 vCPUs (AMD EPYC).", "PBE0 single point with band energies (12 atoms, 75 k-points, bands at 4 k-points): 1.7 min on 16 vCPUs (AMD EPYC).", "Together these used 3.6 vCPU-hours."]}}